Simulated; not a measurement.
{"formula": "C3H12F3N", "space_group": "Pnma", "property": "orbital make-up of the electronic states", "method": {"name": "r²SCAN+rVV10, with Löwdin's projections of the states", "program": "our DFT code", "known_error": "In our tests on 61 crystals, our DFT code and VASP agreed within 0.05 eV on a centre and 1 point on a share nine times in ten, but another choice of orbitals often changes a share by 10 to 60% of itself, and typically moves a centre by 0.1 eV, or by 0.3 for an early metal's d and 0.7 for a metal's p."}, "notes": ["Our DFT code projects the states on free atoms' orbitals, made orthogonal by Löwdin's method, and our own script averages over energy, so counts and shares are approximate.", "A shell's centre is the mean energy of the middle 80% of its filled states, over all its element's atoms, and its marks are the means around their 10% and 90% points. Its count includes its share of the bonds, so a formally empty shell has one too.", "Energies are from the valence-band top, and states are counted down to −12 eV. A shell may have gaps between its marks, so its centre is a mean and needn't be a level. Weight in a distant band can pull a mark far out, and the centre too.", "The shares of the highest filled and the lowest empty state are means over any states that are degenerate with them. Those within 0.3 eV can differ, since a flatter band nearby can outweigh that state.", "The rest of the states lies in shells that aren't named, such as most elements' outer s, or in no orbital, as between the atoms.", "The remaining notes are on the crystal's structure and ground state.", "In a crystal of molecules, the gap in r²SCAN+rVV10 was typically 35 to 45% narrower than by G₀W₀ in our tests."], "caution": "Some of these results are doubtful; see the notes after them.", "values": {"filled_shells": {"C 2p": {"electrons_per_atom": 3.2, "centre_eV": -2.45, "lower_mark_eV": -5.2, "upper_mark_eV": -0.8}, "H 1s": {"electrons_per_atom": 0.7, "centre_eV": -3.94, "lower_mark_eV": -10.2, "upper_mark_eV": -1.1}, "N 2p": {"electrons_per_atom": 3.8, "centre_eV": -5.58, "lower_mark_eV": -10.7, "upper_mark_eV": -0.9}, "F 2p": {"electrons_per_atom": 5.6, "centre_eV": -1.28, "lower_mark_eV": -4.8, "upper_mark_eV": -0.3}}, "shares_within_0.3_eV_of_the_valence_band_top_percent": {"F 2p": 68, "C 2p": 12, "N 2p": 10, "H 1s": 9, "the rest": 1}, "shares_within_0.3_eV_of_the_conduction_band_bottom_percent": {"H 1s": 50, "C 2p": 9, "N 2p": 2, "F 2p": 1, "the rest": 38}, "shares_of_the_highest_filled_state_percent": {"F 2p": 64, "C 2p": 13, "N 2p": 11, "H 1s": 10, "the rest": 1}, "shares_of_the_lowest_empty_state_percent": {"H 1s": 53, "C 2p": 5, "N 2p": 2, "F 2p": 1, "the rest": 39}}, "structure": {"cell": {"a": 10.406, "b": 9.217, "c": 6.206}, "sites": [["C", "4c", 0.0778, 0.25, 0.0377], ["C", "8d", 0.0673, 0.6176, 0.7197], ["H", "4c", 0.0047, 0.25, 0.912], ["H", "4c", 0.0827, 0.25, 0.3703], ["H", "8d", -0.0062, 0.023, 0.2596], ["H", "8d", 0.1088, 0.6193, 0.5588], ["H", "8d", 0.1433, 0.6183, 0.8399], ["H", "8d", 0.1369, 0.1529, 0.0261], ["H", "8d", 0.2487, 0.6382, 0.163], ["N", "4c", 0.0124, 0.25, 0.2507], ["F", "4c", 0.1812, 0.25, 0.5745], ["F", "8d", 0.1928, 0.5641, 0.2309]], "relaxed_in": "r²SCAN+rVV10", "starting_structure": "a calculated one from the Materials Project"}, "ground_state": {"method": "r²SCAN+rVV10", "program": "our DFT code", "energy_above_hull_meV_per_atom": 80, "magnetic_order": "none"}, "notes_on_the_results": {"notes": ["What a shell has below the lowest energy that is counted, as in the 2s bands of N, O and F, is left out, so its count can be short. That limit may run through a band here, so the marks and centres of H 1s and N 2p may depend on it."]}, "run_times": {"this_property": ["Our DFT code, r²SCAN+rVV10 single point with density of states (76 atoms, 36 k-points, 324-point k-mesh for the density of states): 71 s on 16 vCPUs (Intel Xeon)."]}}